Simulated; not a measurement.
{"formula": "CdSnAs2", "space_group": "I-42d", "property": "point defect", "of": {"defect": "Li on Cd's site"}, "method": {"name": "HSE06 supercell at one k-point, with the atoms relaxed from where r²SCAN+rVV10 left them after a search in PBEsol, and corrected for its size, with r²SCAN+rVV10's changes of energy in a larger supercell of 96 atoms", "program": "VASP 6.6.1, with our DFT code for the band gap and the permittivities, our DFT code for the step to the valence-band top and the gap's change on relaxing, and pydefect 0.10.1 for the correction", "known_error": "Only two deep acceptors' levels were checked, which were 0.06 and 0.13 eV deeper than measured; those tests had no larger supercell, no relaxation in the hybrid and no host whose gap r²SCAN closes. Any check of this hybrid's levels against measurement, here or in the notes, used r²SCAN's step from the supercell's highest filled level to the valence-band top. None was repeated with the hybrid's own step, which is used here. That step is calculated in our DFT code, and is taken to be the same in VASP."}, "notes": ["Charges from +1 to −1 were calculated, in a supercell of 48 atoms whose images lie 11.4 Å apart. There, at one mean-value k-point, away from Γ, VASP relaxed eight defect structures with PBEsol, and then, with r²SCAN+rVV10, the best at each charge that the defect held. A relaxation stops, often at its first step in the second functional, once it is predicted to gain under 4 meV more in the first or 8 meV in the second, and that gain is counted. One that runs out of steps may have up to 50 meV left. The size correction (after Kumagai and Oba) uses a static permittivity of 15.5 to 17.0 by axis, from our DFT code's perturbation theory with r²SCAN. That functional gives this crystal next to no gap, so the permittivity is a rough one, from a coarse k-mesh that avoids the points of high symmetry.", "A shallow level's depth isn't the hybrid's own, since the model takes its mass and permittivity from the study in r²SCAN.", "The values leave out spin–orbit coupling."], "caution": "Some of these results are doubtful; see the notes after them.", "structure": {"cell": {"a": 6.116, "c": 11.964}, "sites": [["Cd", "4a", 0, 0, 0], ["Sn", "4b", 0, 0, 0.5], ["As", "8d", 0.2541, 0.25, 0.125]], "relaxed_in": "r²SCAN+rVV10", "starting_structure": "a calculated one from the Materials Project"}, "values": {"host_band_gap_eV": 0.29, "stable_charges": [0, -1], "transition_levels": [{"charges": "0/-1", "above_valence_band_eV": 0.02, "below_conduction_band_eV": 0.27, "kind": "shallow acceptor"}]}, "ground_state": {"method": "r²SCAN+rVV10", "program": "our DFT code", "energy_above_hull_meV_per_atom": 0, "magnetic_order": "none"}, "notes_on_the_results": {"notes": ["VASP then relaxed the perfect cell and two of the defect's structures in HSE06, on the same lattice but without dispersion forces. The perfect cell's atoms moved by up to 0.01 Å, which gained 0.01 eV, and the defect's structures were given the same moves beforehand. The valence-band top is the perfect cell's highest level, moved by HSE06's own step from its k-point to the true top. The gap of 0.29 eV is HSE06's by our DFT code on r²SCAN's structure, plus the 0.02 eV by which relaxing widened it in the crystal's own cell. The step from the perfect cell's highest filled level to the valence-band top is 0.31 eV, by two HSE06 runs in our DFT code: the relaxed perfect supercell at its one k-point, and the crystal's own cell on a k-mesh, with its atoms given that part of the supercell's moves which keeps the crystal's symmetry. Having only one k-point shifts that level, usually downwards through the exact exchange, and counting the step from it cancels that error.", "With r²SCAN+rVV10, VASP also relaxed the states that are stable or nearly so in a larger supercell, of 96 atoms whose images lie 14.3 Å apart, and corrected them likewise. That changed their energies by +0.01 eV at −1. HSE06 wasn't run in that cell, and its energies at those charges are given the same changes.", "As the Fermi level rises through the gap, the defect's charge goes from 0 to −1. (0/−1) is shallow: no deeper state of its hole was found, and a hydrogen-like model with a calculated band mass of 0.38 free-electron masses binds it by roughly 0.02 eV. No positive state was found to be stable in the gap.", "Counting from the valence-band top, the study from r²SCAN+rVV10's energies, in HSE06's gap of 0.27 eV on r²SCAN's structure, has (0/−1) shallow, about 0.02 eV from the valence-band top by a hydrogen-like model.", "At a charge of −1, it has 4 As at 2.52 Å, where Cd had 4 As at 2.65 Å.", "In HSE06 some of the charge is in a band at a charge of 0, so that state is left out.", "The defect's own relaxation in HSE06 gained 0.00 eV at −1.", "These further numbers aren't settled. A state at a charge of 0 isn't counted, since some of the charge is in a band. If it is counted, then by HSE06's own states, at 0 and −1, (0/−1) lies 0.06 eV inside the valence band. The energy of so spread a hole depends on the cell. At its one k-point, the perfect crystal's highest filled level lies 0.31 eV below the valence-band top, and the hole gains up to 0.10 eV by exchange with itself.", "With so narrow a gap in r²SCAN the bands are far from parabolic, so the band mass is rough, and so is a shallow level's depth. Only the nearest neighbours are listed, so longer bonds may be left out.", "The remaining notes are on the crystal's structure and ground state.", "The ground state's bands, in r²SCAN+rVV10, touch or overlap only slightly, and that functional can close a real gap."]}, "run_times": {"this_property": ["Our DFT code, r²SCAN single point, 2 runs (8 atoms): 5 s (75 k-points) and 12 s (432 k-points) on 4 vCPUs (AMD EPYC).", "Our DFT code, r²SCAN single point with band energies, 2 runs (8 atoms, 200 k-points): 11 s (bands at 112 k-points) and 23 s (bands at 301 k-points) on 16 vCPUs (Intel Xeon).", "Our DFT code, r²SCAN single point with band energies, 3 runs (8 atoms): from 7 s (75 k-points, bands at 4 k-points) to 15 s (200 k-points, bands at 15 k-points) on 4 vCPUs (AMD EPYC), summing to 31 s.", "Our DFT code, HSE06 single point (8 atoms, 75 k-points): 20 s on 16 vCPUs (AMD EPYC).", "Our DFT code, HSE06 single point with band energies, 3 runs (8 atoms, 75 k-points, bands at 3 k-points): 41 to 86 s each on 16 vCPUs, summing to 3.5 min.", "Our DFT code, r²SCAN DFPT permittivity and Born charges with their ground state (8 atoms, 32 k-points): 4.8 min on 4 vCPUs (AMD EPYC).", "Our DFT code, r²SCAN DFPT Γ-point phonons with their ground state (8 atoms, 32 k-points): 13 min on 4 vCPUs (AMD EPYC).", "pydefect, finite-size charge corrections, 9 runs: 2 to 3 s each on 4 vCPUs (AMD EPYC), summing to 19 s.", "Our DFT code, HSE06 single point of the perfect supercell for the step to the valence-band top (48 atoms, 1 k-point): 15 s on 16 vCPUs (Intel Xeon).", "Our DFT code, HSE06 single point with band edges, on the relaxed atoms, for the step to the valence-band top (8 atoms, 125 k-points): 19 s on 16 vCPUs (Intel Xeon).", "Our DFT code, HSE06 single point with band edges for the step to the valence-band top (8 atoms, 125 k-points): 24 s on 16 vCPUs (Intel Xeon).", "Its runs, timed or not, include those on the perfect crystal, and the semilocal search for the defect's structures."]}}